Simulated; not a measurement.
{"formula": "LiCaPt2Si2", "space_group": "P-3m1", "property": "electric field gradients and quadrupole couplings", "method": {"name": "r²SCAN", "program": "dft", "known_error": "These runs use's own PAW data, which differ from the ground state's."}, "notes": ["The gradients are for atoms at rest. Vzz is the tensor's principal value of largest size. A coupling is the size of eQVzz/h, for the isotope's tabulated quadrupole moment Q (Stone, IAEA, INDC(NDS)-0833, 2021).", "Spin–orbit coupling is left out, which can move the gradients at and beside Pt. In our tests it moved some heavy elements' by next to nothing, and Bi's in Bi₂Se₃ by over half.", "We haven't compared a gradient at Pt with measurement, so the known error doesn't cover it."], "caution": "Some of these results are doubtful; see the notes after them.", "values": {"sites": {"Li": {"Vzz_1e21_V_per_m2": 0.03}, "Ca": {"Vzz_1e21_V_per_m2": -1.34, "asymmetry": 0.0, "isotope": "43Ca", "quadrupole_coupling_size_MHz": 1.32, "highest_NQR_line_MHz": 0.284}, "Pt": {"Vzz_1e21_V_per_m2": 14.1, "asymmetry": 0.0, "Vzz_axis": "along c (towards a neighbouring Si)"}, "Si": {"Vzz_1e21_V_per_m2": 3.55, "asymmetry": 0.0}}}, "structure": {"cell": {"a": 4.167, "c": 6.883}, "sites": [["Li", "1a", 0, 0, 0], ["Ca", "1b", 0, 0, 0.5], ["Pt", "2d", "1/3", "2/3", 0.1856], ["Si", "2d", "1/3", "2/3", 0.8152]], "relaxed_in": "r²SCAN", "starting_structure": "a calculated one from the Alexandria database"}, "ground_state": {"method": "r²SCAN", "program": "dft", "energy_above_hull_meV_per_atom": 3, "magnetic_order": "none"}, "notes_on_the_results": {"notes": ["By Löwdin's projections in the DFT code, Pt's d orbitals hold 9.05 electrons, and dxy + dx²−y² − (dxz + dyz)/2 − dz² is −0.05, with z along the axis of Vzz. These counts move charge from anions to cations, so they compare only between sites with like neighbours, and to about 0.03 electron. A positive imbalance makes Vzz more positive, but uneven p orbitals, which aren't counted, often outweigh it.", "The gradient at Pt is what is left of large parts that cancel.", "At Li, Ca and Si, a coarser mesh of k-points may change the gradient by up to a quarter, or by 0.04 × 10²¹ V/m² where it is small.", "At Li the asymmetry comes out as 0.00, and 7Li's coupling and highest NQR line as 0.031 and 0.016 MHz. Only Vzz is given as a value, and it shows only that the gradient is near zero, since in a metal so small a one may be mostly the k-mesh's noise."]}, "run_times": {"this_property": ["r²SCAN single point with electric field gradients (6 atoms, 4,356 k-points): 56 s on 4 vCPUs (Intel Xeon).", "r²SCAN single point with electric field gradients on a coarser k-mesh as a check (6 atoms, 2,250 k-points): 35 s on 4 vCPUs (Intel Xeon).", "r²SCAN single point (6 atoms, 972 k-points): 6 s on 4 vCPUs (AMD EPYC).", "Together these used 6.5 vCPU-minutes."]}}